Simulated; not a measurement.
{"formula": "YCuO2", "space_group": "R-3m", "property": "point defect", "of": {"defect": "Mg on Cu's site"}, "method": {"name": "r²SCAN supercell at one k-point, searched from several starting structures in PBEsol, relaxed in VASP, given its energies by single points in our DFT code, corrected for its size, and set against HSE06's band edges", "program": "VASP 6.6.1 for the supercells' structures, with our DFT code for their energies, our DFT code for the band edges and the permittivity, and pydefect 0.10.1 for the correction", "known_error": "Twenty donors' levels were 0.15 eV from measured ones on average, but the seven deeper than 0.1 eV were 0.4 off and the worst 1.4; formation energies were 0.5 eV off for Schottky and Frenkel pairs, nearly all in halides, and a like calculation of neutral oxygen vacancies was 0.8 eV off. All those tests but the oxygen vacancies' had VASP's energies for the supercells, and not our DFT code's. The cells weren't relaxed again in our DFT code, which would usually change the energies only slightly. A capture's relaxation and emission peak are more sensitive to that."}, "notes": ["Charges from +1 to −3 were calculated, in a supercell of 64 atoms whose images lie 9.9 Å apart. There, at one mean-value k-point, away from Γ, VASP relaxed 13 defect structures with PBEsol, and then, with r²SCAN, the best at each charge that the defect held. A relaxation stops, often at its first step in the second functional, once it is predicted to gain under 4 meV more in the first or 8 meV in the second, and that gain is counted. One that runs out of steps may have up to 50 meV left. The size correction (after Kumagai and Oba) uses a static permittivity of 7.7 to 11.7 by axis.", "O₂ is taken as no richer than at 1000 K and 1 bar, and all else is at 0 K.", "The remaining notes are on the crystal's structure and ground state.", "r²SCAN binds monovalent Cu in oxides too weakly against divalent Cu and the metal, by about 0.1 eV for each Cu atom in our test against measurement. So it makes Cu₂O unstable against CuO and Cu, though the real one is stable.", "r²SCAN puts Cu's and Ag's filled d levels too high, so such a compound's gap is typically 0.8 to 1.5 eV too narrow, and can close."], "caution": "Some of these results are doubtful; see the notes after them.", "structure": {"cell": {"a": 3.533, "c": 17}, "sites": [["Y", "3a", 0, 0, 0], ["Cu", "3b", 0, 0, 0.5], ["O", "6c", 0, 0, 0.3936]], "relaxed_in": "r²SCAN", "starting_structure": "a calculated one from the Materials Project"}, "values": {"host_band_gap_eV": 3.92, "stable_charges": [1, 0, -1, -3], "further_charges_may_be_stable": true, "transition_levels": [{"charges": "+1/0", "above_valence_band_eV": 2.6, "below_conduction_band_eV": 1.32}, {"charges": "0/-1", "above_valence_band_eV": 2.82, "below_conduction_band_eV": 1.1}, {"charges": "-1/-3", "above_valence_band_eV": 3.59, "below_conduction_band_eV": 0.33}], "formation_energy_with_fermi_level_at_valence_band_top_eV": {"+1": 0.95, "0": 3.54, "-1": 6.36, "-2": 9.97, "-3": 13.54}, "formation_energy_with_fermi_level_in_mid_gap_eV": 2.9, "growth_for_these_energies": {"favours_the_defect": "most", "chemical_potentials_from_elements_at_0_K_eV": {"Mg": -4.4, "Cu": 0.0}, "in_equilibrium_with": ["the phases into which the crystal would decompose, in its place", "elemental Cu", "solid Y₂O₃ from the Materials Project", "solid MgO from the Materials Project"]}, "unpaired_electrons": {"+1": 0, "0": 1, "-1": 0, "-3": 0}, "capture_of_a_carrier": {"charge_before": 0, "captures": "hole", "zero_phonon_line_eV": 2.6, "relaxation_energy_eV": 0.63, "mean_phonon_energy_meV": 57, "huang_rhys_factor": null, "classical_barrier_to_nonradiative_capture_eV": null, "emission_peak_if_radiative_eV": 1.97, "emission_width_at_300_K_eV": 0.5}}, "ground_state": {"method": "r²SCAN", "program": "our DFT code", "energy_above_hull_meV_per_atom": 21, "magnetic_order": "none"}, "notes_on_the_results": {"notes": ["Aligned by the mean electrostatic potential, HSE06's valence-band top lies 0.73 eV below r²SCAN's, and its conduction-band bottom 0.23 eV above r²SCAN's, whose gap is 2.95 eV with the supercell's settings. Unless it is said below, a deep level stays put while those edges move, so its depth changes by that edge's shift.", "The formation energies and levels are from single points in our DFT code with r²SCAN, at the same k-point, on the structures that VASP relaxed: the perfect cell's and the defect's at charges of +1, 0, −1, −2 and −3. The elements' energies are our DFT code's too, as the chemical potentials are. The structures, the spins, the orbitals that decide which states count and the relaxation that follows a capture are VASP's. So are r²SCAN's own gap and band edges above, and the energy by which the perfect crystal traps a carrier, which therefore compares only roughly with the energies here.", "The level (−1/−3) takes more than one electron at once, but there the charge −2 lies 0.02 eV higher, so near that a negative U isn't shown.", "At a charge of +1, it has 2 O at 1.84 Å, where Cu had 2 O at 1.81 Å. At a charge of 0, with one unpaired electron and 53% of the atoms' spin on two Cu and one Mg, it has 2 O at 1.90 Å, where Cu had 2 O at 1.81 Å, and lies 0.5 Å off the site. At a charge of −1, it has 2 O at 1.90 Å, where Cu had 2 O at 1.81 Å, and lies 0.4 Å off the site. At a charge of −3, it has 2 O at 1.93 Å, where Cu had 2 O at 1.81 Å, and lies 0.3 Å off the site, and 3 Cu atoms have moved 0.8 Å towards the defect's site.", "These energies put the crystal 21 meV per atom above its competing phases of other formulas, which is within the functional's error, so it is taken as level with them, which narrows the chemical potentials' range or fixes them.", "At a charge of 0 the defect can capture a hole from the valence-band top, which frees 2.60 eV. The atoms then move, by 4.4 amu^½ Å in mass-weighted distance, and give 0.63 eV to phonons, so the emission peaks at 1.97 eV. Of that relaxation, 0.23 eV is the correction for the cell's size, mostly for the ions' polarisation beyond it. The motion and its forces are only those within the cell. By the forces that set off that motion, the phonons' mean energy is 57 meV. That makes the band 0.45 eV wide at half its height in the cold, and 0.50 eV at 300 K. The classical barrier to capture and the Huang–Rhys factor are too sensitive to the small forces that were left on the initial structure to be given. Any error in HSE06's gap passes into these energies. Stiff modes rule the phonons' mean energy, and far softer ones the atoms' motion, so a Huang–Rhys factor made from that energy couldn't be trusted. The hole is taken from its band's edge, though by this method it first traps itself in this crystal, by 0.17 eV, which would lower the zero-phonon line by as much. In our tests in GaN, this method's emission peaks were 0.15 to 0.9 eV too low.", "The size correction reaches 1.5 eV, so the energy at a charge of −3 is less sure. By this method, the last electron at a charge of −3 is bound hardly more deeply, if at all, than one that traps itself in the perfect crystal, which gains perhaps 0.69 eV with its self-interaction avoided. So it may belong or pass to the host, and that charge may not be stable. The charge 0 is stable by only 0.11 eV, which is within this method's error, so it may not be stable at all. This Mg has its usual valence at a charge of +1, so at −3 the last electrons may be trapped on the host's atoms beside it. Only the nearest neighbours are listed, so longer bonds may be left out. HSE06 often makes so wide a gap too narrow, by a few tenths of an eV or, in the widest, by over 2 eV, so levels may lie further from one edge or both than is given, and one just inside the true gap may be missed. The edges' error also passes into the formation energies of charged states, and of those with a shallow or localised carrier.", "Another form of this crystal is 1 meV per atom lower, so this one may be unstable to a distortion that this supercell can't hold."]}, "run_times": {"this_property": ["Our DFT code, r²SCAN single point, 7 runs: from 4 s (4 atoms, 196 k-points) to 1.8 min (64 atoms, 1 k-point, spin-polarised, charged cell) on 4 vCPUs, summing to 7.1 min.", "Our DFT code, HSE06 single point with band energies, 2 runs (4 atoms, 196 k-points): 15 s (bands at 1 k-point) and 17 s (bands at 3 k-points) on 16 vCPUs (AMD EPYC).", "Our DFT code, r²SCAN single point with band energies (4 atoms, 320 k-points, bands at 4 k-points): 4 s on 4 vCPUs (AMD EPYC).", "Our DFT code, r²SCAN DFPT Γ-point phonons, permittivity and Born charges with their ground state (4 atoms, 256 k-points, further k-points of its own for the field's response): 19 s on 4 vCPUs (AMD EPYC).", "pydefect, finite-size charge corrections, 16 runs: 2 to 4 s each on 4 vCPUs (AMD EPYC), summing to 48 s.", "Its runs, timed or not, include those on the perfect crystal, and any on an element, but not those behind its hull of competing phases."]}}